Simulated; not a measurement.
{"formula": "ScNbSnC", "space_group": "P-6m2", "property": "Mössbauer parameters", "of": {"nucleus": "119Sn"}, "method": {"name": "r²SCAN", "program": "dft", "known_error": "In our tests its isomer shifts missed 27 measured ones by 0.12 mm/s on average, and its splittings were typically a quarter off, and too large for tin(II)."}, "notes": ["The parameters are for atoms at rest. Velocities are for the γ ray of 23.87 keV. The splitting has the sign of eQVzz, for the excited level's tabulated quadrupole moment Q of −132 mb (Stone, IAEA, INDC(NDS)-0833, 2021). A site's number counts its element's sites in the structure's order.", "The isomer shift is against CaSnO₃ or SnO₂, from the density at the nucleus by a straight line that is fitted to the measured shifts of 27 sites. How well it ranks similar crystals hasn't been tested.", "Spin–orbit coupling is left out, which can move the gradients at and beside Sn. In our tests it moved some heavy elements' by next to nothing, and Bi's in Bi₂Se₃ by over half."], "caution": "The crystal's structure or ground state is in some doubt; see the notes after the results.", "structure": {"cell": {"a": 3.264, "c": 14.402}, "sites": [["Sc", "2g", 0, 0, 0.3283], ["Nb", "2h", "1/3", "2/3", 0.1596], ["Sn", "1a", 0, 0, 0], ["Sn", "1d", "1/3", "2/3", 0.5], ["C", "2i", "2/3", "1/3", 0.2412]], "relaxed_in": "r²SCAN", "starting_structure": "a calculated one from the Open Quantum Materials Database"}, "values": {"sites": {"Sn1": {"isomer_shift_mm_per_s": 1.95, "quadrupole_splitting_mm_per_s": 2.38, "Vzz_1e21_V_per_m2": -28.7, "asymmetry": 0, "Vzz_axis": "along c"}, "Sn2": {"isomer_shift_mm_per_s": 2.17, "quadrupole_splitting_mm_per_s": 2.76, "Vzz_1e21_V_per_m2": -33.2, "asymmetry": 0, "Vzz_axis": "along c"}}, "mean_isomer_shift_mm_per_s": 2.06}, "ground_state": {"method": "r²SCAN", "program": "dft", "energy_above_hull_meV_per_atom": 28, "magnetic_order": "none"}, "notes_on_the_results": {"notes": ["By Löwdin's projections, Sn1's valence shell holds 1.37 s and 2.76 p electrons, of which the p orbital along the axis of Vzz holds 1.16 electrons, and the two across it 0.80 each on average; Sn2's valence shell holds 1.50 s and 2.96 p electrons, of which the p orbital along the axis of Vzz holds 1.31 electrons, and the two across it 0.83 each on average. These counts move charge from anions to cations, so they compare only between sites with like neighbours, and to about 0.03 electron. In our tests such counts followed large changes of a gradient, but not always those of about 10%. In a few test crystals an s electron was worth about +3.6 mm/s of shift, and a p electron −0.4.", "The remaining notes are on the crystal's structure and ground state.", "Another structure of this formula, one from OQMD in space group P6_3mc, lies 11 meV per atom below the crystal."]}, "run_times": {"this_property": ["r²SCAN single point with electric field gradients (8 atoms, 3,750 k-points): 22 s on 16 vCPUs (Intel Xeon).", "r²SCAN single point with electric field gradients (8 atoms, 1,805 k-points): 22 s on 4 vCPUs (AMD EPYC).", "r²SCAN single point (8 atoms, 900 k-points): 23 s on 4 vCPUs (AMD EPYC).", "Together these used 8.9 vCPU-minutes."]}}